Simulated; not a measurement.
{"formula": "CsAgTeF6", "space_group": "P1", "property": "refractive index and optical absorption", "method": {"name": "r²SCAN by independent particles, moved to HSE06's gap, without excitons, local fields, phonons or spin–orbit coupling", "program": "dft", "known_error": "In our tests on 54 crystals with direct gaps over 1.2 eV, it missed the refractive index measured below the gap by 3% on average, while Abbe numbers were about a quarter too high, and absorption near the edge was often only half the measured."}, "notes": ["If p, d or f levels of Te form a band edge, spin–orbit coupling mixes them, which can brighten a weak or forbidden transition, though not one that parity forbids, and can shrink the spread between polarisations.", "The onsets rest on HSE06's gap, which is too narrow in such halides, and leave out excitons, which lower a real edge and so take back part of that error. In our tests on five, that gap lay from 1.5 eV under the measured edge of absorption to 0.3 above it.", "Coordinates of k are in the reciprocal axes of the conventional cell.", "The remaining notes are on the crystal's structure and ground state.", "r²SCAN puts Cu's and Ag's filled d levels too high, so such a compound's gap is typically 1 to 2 eV too narrow, and can close."], "caution": "Some of these results are doubtful; see the notes after them.", "structure": {"cell": {"a": 4.668, "b": 6.306, "c": 6.503, "alpha": 113.01, "beta": 91.71, "gamma": 89.64}, "sites": [["Cs", "1a", 0, 0, 0], ["Ag", "1a", 0.5862, 0.3156, 0.6798], ["Te", "1a", 0.5813, 0.6648, 0.3588], ["F", "1a", 0.4705, 0.3302, 0.2806], ["F", "1a", 0.4825, 0.6585, 0.0487], ["F", "1a", 0.4653, 1.0056, 0.7197], ["F", "1a", 0.9037, 0.51, 0.1929], ["F", "1a", 0.8054, 0.6008, 0.5979], ["F", "1a", 0.8487, 0.9233, 0.4086]], "relaxed_in": "r²SCAN", "starting_structure": "a calculated one from the Alexandria database"}, "values": {"refractive_index_at_long_wavelengths": 1.57, "electronic_permittivity": 2.46, "refractive_index_at_589_nm": 1.59, "refractive_index_at_589_nm_by_polarisation": {"at 16° from a": 1.54, "at 31° from c": 1.61, "at 54° from b": 1.61}, "birefringence_at_long_wavelengths": 0.068, "birefringence_at_589_nm": 0.074, "abbe_number": 46, "onset_of_direct_absorption_at_1_per_μm_eV": 5.23, "onset_above_band_gap_eV": 0.11, "onset_of_direct_absorption_at_10_per_μm_eV": 6.36, "direct_absorption_at_589_nm_per_μm": 0, "efficiency_of_an_ideal_solar_cell_0.5_μm_thick_by_direct_absorption_percent": 0.0}, "ground_state": {"method": "r²SCAN", "program": "dft", "energy_above_hull_meV_per_atom": 82, "magnetic_order": "none"}, "notes_on_the_results": {"notes": ["Every transition is moved up by 1.36 eV, which makes the least direct gap 5.19 eV, as in HSE06. The band gap in HSE06 is 5.12 eV, and without phonons nothing is absorbed between the two.", "The transition across r²SCAN's least direct gap, at the zone-boundary point k = (0, 0, 0.5), is weak: its Kane energy 2|p|²/m is 0.28 eV, as a mean over polarisations. The first transition at that point whose mean Kane energy is 1 eV or more lies 2.94 eV higher.", "Some polarisation reaches 1 per μm at 5.19 eV, and at 5.49 eV all of them do, a spread of 0.30 eV. The first polarisation lies at 44° from c and the last at 9° from a, 89° apart.", "Up to 12 eV, the mean ε₂, smoothed by 0.1 eV, has peaks of 1.5 at 6.9 eV, 2.4 at 8.0 eV, 1.8 at 9.7 eV and 1.8 at 11.1 eV.", "Spin–orbit coupling, which is left out, narrows the least direct gap by 0.08 eV, and may move the onsets by as much.", "The remaining notes are on the crystal's structure and ground state.", "The crystal's relaxation moved far from the starting structure."]}, "run_times": {"this_property": ["HSE06 single point with band energies (9 atoms, 36 k-points, bands at 8 k-points): 19 s on 16 vCPUs (Intel Xeon).", "r²SCAN single point with independent-particle optics (9 atoms, 96 k-points, 48-point k-mesh for the optics, 78 bands, k·p interpolation between the k-points): 44 s on 4 vCPUs (Intel Xeon).", "r²SCAN single point with independent-particle optics (9 atoms, 96 k-points, 1 k-point for the optics, 19 empty bands): 26 s on 4 vCPUs (Intel Xeon).", "Together these used 9.7 vCPU-minutes."]}}